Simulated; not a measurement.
{"series": "Loss of I from HfIₙCp₄₋ₙ as a radical, in the gas", "what_changes": "the number of I ligands, n", "about": "These values are gathered from the members' own records, and the series may have further members that aren't given here. A pair of members is compared in the methods that have both. The methods disagree on it if two put it in opposite orders, each by more than any stated margin, and it's otherwise too close to tell if one is within that margin. Signs are counted likewise. A percentage is null where the mean size is within the margin. Agreement between methods doesn't show that they're right.", "quantities": [{"quantity": "the reaction's enthalpy at 298 K, in kJ/mol", "methods_and_checks": ["Single points, in Gaussian bases, on PBE0-D3(BJ) structures, with shared vibrational and spin–orbit terms. CCSD(T) is in a triple-zeta basis, with MP2's correction to quadruple zeta. A member may never have been made. The check that follows covers only the members that are marked as within it. On 30 measured transition metals' bond enthalpies (nearly all to F, Cl or methyl, and none of them to Zr or Hf), ωB97M-V is off by a mean of 18 kJ/mol (4.8%), and passes the marks that were set beforehand."], "members": [{"member": "HfCp2I2", "ωB97M-V": 293.4, "PBE0-D3(BJ)": 301.2, "r²SCAN-D4": 292.2, "ωB97M(2)": 311.6, "CCSD(T)": 310.2}, {"member": "HfI4", "ωB97M-V": 336.5, "PBE0-D3(BJ)": 352.7, "r²SCAN-D4": 349.9, "ωB97M(2)": 360.2, "CCSD(T)": 358.5}], "agreement": {"margin": 4.0, "all methods": {"on_each_member's_sign": {"agree": 2, "disagree": 0}, "on_each_pair's_order": {"agree": 1, "disagree": 0}}, "PBE0-D3(BJ) against ωB97M-V": {"on_each_member's_sign": {"agree": 2, "disagree": 0}, "on_each_pair's_order": {"agree": 1, "disagree": 0}, "mean_difference": 12.0, "mean_absolute_difference_as_percent_of_the_mean_size": 3.8, "mean_absolute_difference_in_changes_between_members_as_percent_of_their_mean_size": 19.5}, "r²SCAN-D4 against ωB97M-V": {"on_each_member's_sign": {"agree": 2, "disagree": 0}, "on_each_pair's_order": {"agree": 1, "disagree": 0}, "mean_difference": 6.1, "mean_absolute_difference_as_percent_of_the_mean_size": 2.3, "mean_absolute_difference_in_changes_between_members_as_percent_of_their_mean_size": 33.9}, "ωB97M(2) against ωB97M-V": {"on_each_member's_sign": {"agree": 2, "disagree": 0}, "on_each_pair's_order": {"agree": 1, "disagree": 0}, "mean_difference": 21.0, "mean_absolute_difference_as_percent_of_the_mean_size": 6.7, "mean_absolute_difference_in_changes_between_members_as_percent_of_their_mean_size": 12.8}, "CCSD(T) against ωB97M-V": {"on_each_member's_sign": {"agree": 2, "disagree": 0}, "on_each_pair's_order": {"agree": 1, "disagree": 0}, "mean_difference": 19.4, "mean_absolute_difference_as_percent_of_the_mean_size": 6.2, "mean_absolute_difference_in_changes_between_members_as_percent_of_their_mean_size": 12.1}}}, {"quantity": "the length of the bond that breaks, in Å", "methods_and_checks": ["Relaxed in PBE0-D3(BJ), in the DFT code. On 33 measured gas-phase bond lengths, PBE0-D3(BJ) is off by a mean of 0.009 Å (0.5%), and passes the marks that were set beforehand."], "members": [{"member": "HfCp2I2", "PBE0-D3(BJ)": 2.798}, {"member": "HfI4", "PBE0-D3(BJ)": 2.662}]}]}